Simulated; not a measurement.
{"formula": "Sr2PdIn7", "space_group": "P-4m2", "property": "orbital make-up of the electronic states", "method": {"name": "r²SCAN, with Löwdin's projections of the states", "program": "our DFT code", "known_error": "In our tests on 61 crystals, our DFT code and VASP agreed within 0.05 eV on a centre and 1 point on a share nine times in ten, but another choice of orbitals often changes a share by 10 to 60% of itself, and typically moves a centre by 0.1 eV, or by 0.3 for an early metal's d and 0.7 for a metal's p."}, "notes": ["Our DFT code projects the states on free atoms' orbitals, made orthogonal by Löwdin's method, and our own script averages over energy, so counts and shares are approximate.", "A shell's centre is the mean energy of the middle 80% of its filled states, over all its element's atoms, and its marks are the means around their 10% and 90% points. Its count includes its share of the bonds, so a formally empty shell has one too.", "Energies are from the Fermi level, and states are counted down to −12 eV, or −17 for In 5s and In 5p. A shell may have gaps between its marks, so its centre is a mean and needn't be a level. Weight in a distant band can pull a mark far out, and the centre too.", "Densities of states are of both spins, and are converged to about 5%, except beside narrow peaks and in dips. Those at the Fermi level are averaged over about 0.1 eV, so beside a steep edge they take in its tail.", "The rest of the states lies in shells that aren't named, such as most elements' outer s, or in no orbital, as between the atoms. Most metals' empty p shells aren't projected on, so their neighbours' counts and shares take in part of that weight.", "The empty d shell of Sr is projected on for the shares, and not for the counts.", "The d shell of Sr is wide enough to take in part of the neighbours' states, so its weight at the Fermi level can be too high.", "These states are calculated without spin–orbit coupling, which would split In 5p."], "values": {"filled_shells": {"Pd 4d": {"electrons_per_atom": 9.4, "centre_eV": -2.53, "lower_mark_eV": -3.4, "upper_mark_eV": -1.5}, "In 5s": {"electrons_per_atom": 1.1, "centre_eV": -5.88, "lower_mark_eV": -8.6, "upper_mark_eV": -1.9}, "In 5p": {"electrons_per_atom": 2.3, "centre_eV": -2.86, "lower_mark_eV": -7.0, "upper_mark_eV": -0.5}}, "states_at_the_fermi_level_per_eV_per_atom": 0.36, "mean_states_per_eV_per_atom_in_ranges_from_the_fermi_level": {"−1.5 to 0 eV": 0.44, "−0.3 to 0 eV": 0.35, "0 to 0.3 eV": 0.32, "0 to 1.5 eV": 0.36}, "shares_at_the_fermi_level_percent": {"In 5p": 59, "Sr 4d": 17, "In 5s": 12, "Pd 4d": 7, "the rest": 6}, "states_at_the_fermi_level_per_eV_per_atom_of_its_element": {"Sr 4d": 0.3, "Pd 4d": 0.25, "In 5s": 0.061, "In 5p": 0.3}}, "structure": {"cell": {"a": 4.741, "c": 12.175}, "sites": [["Sr", "2g", 0, 0.5, 0.2323], ["Pd", "1a", 0, 0, 0], ["In", "1b", 0.5, 0.5, 0], ["In", "1c", 0.5, 0.5, 0.5], ["In", "1d", 0, 0, 0.5], ["In", "2g", 0, 0.5, 0.6454], ["In", "2g", 0, 0.5, 0.8769]], "relaxed_in": "r²SCAN", "starting_structure": "a calculated one from the Alexandria database"}, "ground_state": {"method": "r²SCAN", "program": "our DFT code", "energy_above_hull_meV_per_atom": 71, "magnetic_order": "none"}, "notes_on_the_results": {"notes": ["Within 1.5 eV of the Fermi level the density of states, per eV and atom and averaged over about 0.1 eV, is highest (0.68) at +1.40 eV. Within 1.5 eV of the Fermi level it is lowest (0.21) at +1.05 eV."]}, "run_times": {"this_property": ["Our DFT code, r²SCAN single point with density of states, 2 runs (10 atoms, 192 k-points, 1,176-point k-mesh for the density of states): 34 to 47 s each on 16 vCPUs (AMD EPYC).", "Of these, the runs added for the analysis of the shells (methods run: r²SCAN) used 9.1 vCPU-minutes.", "Of these, the runs added for the analysis of the Fermi level (methods run: r²SCAN) used 13 vCPU-minutes.", "A calculation may also rest on runs that weren't added for it."]}}